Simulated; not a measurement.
{"formula": "Tb(CH3ON)2(HCO2)3", "space_group": "C2", "property": "a calculation that gave no result", "of": {"calculation": "a search for hops in a learned potential", "settings": {"ion": "H", "by": "vacancy", "charge": 1}}, "method": {"name": "a search for hops in a learned potential, for the crystal as relaxed in r²SCAN", "program": "UPET 0.3.1, and our DFT code"}, "notes": ["The remaining notes are on the crystal's structure and ground state.", "Another structure of this formula may hold other molecules, as an isomer does, and then isn't a form of the same compound.", "Tb is calculated as trivalent, with its 4f electrons held in the core, so their moment and levels are left out. Its PAW file is pslibrary's, regenerated with an added f projector that was set by agreement with VASP.", "Tb's filled 4f level can really lie above the anions' bands, and narrow the gap greatly.", "The gap in r²SCAN is usually too narrow, unless a real 4f level lies inside it."], "caution": "The crystal's structure or ground state is in some doubt; see the notes after the results.", "structure": {"cell": {"a": 11.339, "b": 7.078, "c": 6.542, "beta": 109}, "sites": [["N", "4c", 0.1506, 0, 0.9709], ["H", "2a", 0, 0.3987, 0], ["H", "4c", 0.0128, 0.0217, 0.6829], ["H", "4c", 0.1245, 0.8637, 0.9758], ["H", "4c", 0.1883, 0.8549, 0.393], ["H", "4c", 0.2184, 0.0591, 0.0978], ["Tb", "2b", 0, 0.4824, 0.5], ["C", "2a", 0, 0.553, 0], ["C", "4c", 0.089, 0.0992, 0.7998], ["C", "4c", 0.2395, 0.7813, 0.5446], ["O", "4c", 0.004, 0.6366, 0.8321], ["O", "4c", 0.1123, 0.2663, 0.7673], ["O", "4c", 0.1469, 0.3131, 0.3706], ["O", "4c", 0.177, 0.67, 0.6205]], "relaxed_in": "r²SCAN", "starting_structure": "a measured one from the Crystallography Open Database"}, "ground_state": {"method": "r²SCAN", "program": "our DFT code", "energy_above_hull_meV_per_atom": 122, "magnetic_order_without_4f_moments": "none"}, "notes_on_the_results": {"notes": ["No barrier is given for H⁺ by vacancies, since the search in the learned potential failed to reach the saddle of a hop that may decide the barrier. So DFT had no sound path to calculate. The search ran in the learned potential PET-OMat, in a supercell of 100 atoms that repeats every 9.6 Å, with the crystal's lattice held. The vacancy and its saddles were then relaxed again in a cell of 300 atoms (14.2 Å), whose energies are given. The potential has no notion of charge. The vacancy is spread out, with 3 H atoms off their sites in place of 4, whose sites span 4.67 Å (1 atom of N has moved 1.4 Å). It is 0.02 eV higher when spread out, with 4 H atoms off their sites in place of 5, whose sites span 8.02 Å (1 atom of N has moved 1.5 Å); 0.32 eV higher at H4; 0.38 eV higher at H1; and 0.65 eV higher at H2. A plain vacancy at H3 or H5 isn't stable. Energies are counted from the vacancy's lowest form. The vacancy's lowest hops are one from H4 to H1, of 4.25 Å, with its saddle at 0.94 eV in the smaller cell; one from H4 to H2, of 3.38 Å, at 1.11 eV; one from H2 to H2, of 2.31 Å in the ac plane, at 1.35 eV; one from H4 to H1, in which 2 atoms move, but not in step, by 3.36 and 2.52 Å, at 1.67 eV in the smaller cell; one from H4 to H4, in which 2 atoms move, but not in step, by 3.58 and 2.59 Å, at 2.29 eV. A saddle that is given only for the smaller cell couldn't be followed into the larger. Of 80 candidate hops, 12 were followed to a saddle, and 6 of those proved to be several hops in a row. The search dropped 9 of the 80 beforehand, for lying over about 5 eV halfway or for sliding to another resting place. As the potential relaxes them, without DFT, the hops that it followed to a saddle cross the crystal along c at 1.35 eV, which is at best an upper limit. That figure doesn't count as a value. Halfway along, and roughly relaxed by the potential in the smaller cell, 2 hops whose saddles weren't reached lie at 0.15 eV and 0.26 eV. The search broke down there, so that is no result. Every barrier, place, length and energy here, but the perfect crystal's, comes from structures that the learned potential relaxed and DFT didn't. Fixed settings of the search for hops, unless a run says otherwise: BFGS relaxes the defect's forms to 0.015 eV/Å or for 150 steps, whichever comes first. Each hop is first relaxed halfway along, in up to 5 of the roomiest ways past the atoms in between. Only hops that may bear on a barrier, and a few more, get a band, by one of those ways. Another way gets one only if its middle lies below that band's top, so a lower way can be missed. A band starts with 5 to 9 images between its ends, and has springs of 1 eV/Å² and the improved tangent. FIRE moves it to 0.3 eV/Å or for 25 steps, and then, with its top image climbing and looser limits for the others, to 0.04 eV/Å or for 80 steps. A band that passes a resting place is split there. A top image that hasn't settled is then moved on its own, by BFGS. A hop is given up if its ends relax to other places, if over 0.12 eV/Å is left on its top image, or if an atom jumps over 2.2 Å between images. In a larger cell BFGS relaxes each form and saddle to 0.01 eV/Å or for 110 steps, with a saddle kept from moving along its unstable mode, or along its band if none is found. It counts as lost there if its fastest atom's distance to one of its 4 nearest neighbours changes by over 0.3 Å. Any band still running 120 minutes into the search is stopped, and so is any relaxation at 180 minutes. Fixed settings of the denser bands in PET-OMat: up to 12 hops that still have no saddle, and may decide the easiest path or the barrier that was asked for, get such bands from two starts, and keep the lower. Those have 7 to 35 images between their ends, whatever number the run has set, and springs of 5 eV/Å². FIRE moves them whole for up to 250 steps, and only then do their top images climb, by BFGS. They are given up 220 minutes into the search, and in this potential the search's other two limits on time are 180 minutes longer than usual. Within one search, any second potential only recalculates the energies, with no atom moved, and its figures aren't given here.", "The remaining notes are on the crystal's structure and ground state.", "Another structure of this formula, a measured one (COD 1562662) in space group C222_1, lies 6 meV per atom below the crystal."]}, "run_times": {"this_calculation": ["The learned potential PET-OMat, relaxations and nudged elastic bands for a vacancy's hops, then single points of the smaller cell in MACE-MPA-0 (99 atoms, at least 12 paths, minima and saddles relaxed again with 299 atoms): 4.8 h on 16 vCPUs (AMD EPYC)."]}}